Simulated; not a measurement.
{"formula": "Ag3CuF6", "space_group": "P2_1/c", "property": "relaxed structure and formation energy", "method": {"name": "r²SCAN", "program": "dft", "known_error": "On oxides and halides in our tests, it missed measured formation enthalpies by 0.07 eV per atom and volumes by 1% on average. Its competing phases and elements may have used any of our builds. Put on one zero, their energies agreed within 0.13 meV per atom in nine of ten, but about one magnetic run in fifty ended in another state."}, "notes": ["A learned potential took the relaxation's first steps, and DFT finished it. No distortion of lower symmetry was looked for, except any that an order of spins or orbitals brings, so the crystal may be unstable against one.", "The hull is built from a list of measured and predicted phases of these elements, in the same method. Most of those were relaxed by a learned potential and then loosely by DFT, which in a few left the potential's cell as it was.", "In our tests the cohesive energies of 22 transition metals missed by 0.4 eV per atom on average, and a compound carries its elements' errors in proportion.", "A label such as Ag1 counts that element's sites, in the structure's order.", "The formation energy is relative to fcc Ag, fcc Cu and F₂ molecules.", "Our list of phases has no other structure of this formula, so none was compared.", "Its gap is called direct or indirect in the zone of the magnetic cell, which is twice as large as the crystal's primitive cell and folds its bands.", "r²SCAN can choose the wrong magnetic order, or give one to a crystal that really has none."], "caution": "Some of these results are doubtful; see the notes after them.", "structure": {"cell": {"a": 5.666, "b": 5.894, "c": 9.676, "beta": 123.96}, "sites": [["Ag", "2a", 0, 0, 0], ["Ag", "4e", 0.2226, 0.0597, 0.7472], ["Cu", "2d", 0.5, 0, 0.5], ["F", "4e", 0.1752, 0.1744, 0.4522], ["F", "4e", 0.2715, 0.7294, 0.4334], ["F", "4e", 0.3903, 0.0477, 0.2754]], "relaxed_in": "r²SCAN", "before_relaxation": {"source": "a calculated one from the Open Quantum Materials Database", "space_group": "P2_1/c", "cell": {"a": 5.611, "b": 5.787, "c": 9.68, "beta": 124.55}, "sites": [["Ag", "2a", 0, 0, 0], ["Ag", "4e", 0.2291, 0.0542, 0.7487], ["Cu", "2d", 0.5, 0, 0.5], ["F", "4e", 0.1642, 0.1854, 0.4541], ["F", "4e", 0.2713, 0.7199, 0.4421], ["F", "4e", 0.3683, 0.0369, 0.2653]]}}, "values": {"formation_energy_eV_per_atom": -1.445, "energy_above_hull_meV_per_atom": 0, "cohesive_energy_eV_per_atom": 3.22, "band_gap_eV": 0.66, "gap_is_direct": false, "least_direct_gap_eV": 0.71, "density_g_per_cm3": 6.21, "volume_Å3_per_atom": 13.4, "magnetic_order": "antiferromagnetic", "kind_of_order_is_decided_in_this_method": true, "net_moment_μB_per_formula_unit": 0.0, "dimensions_of_bonding": 3, "is_polar": false, "nearest_neighbours_Å": {"Cu–F": 1.92, "Ag–F": 2.32}, "neighbours": {"Ag1": "6 F (2 at 2.32, 2 at 2.34 and 2 at 2.39 Å) [AgF₆ octahedron, angles 84 to 96°]", "Ag2": "7 F at 2.38 to 2.80 Å [1 more F at 2.98 Å]", "Cu": "6 F at 1.92 Å [CuF₆ octahedron]", "F1": "1 Cu at 1.92 Å and 4 Ag at 2.32 to 2.80 Å", "F2": "1 Cu at 1.92 Å and 3 Ag (1 at 2.38, 1 at 2.39 and 1 at 2.64 Å)", "F3": "1 Cu at 1.92 Å and 3 Ag (1 at 2.34, 1 at 2.41 and 1 at 2.46 Å)"}, "shortest_distances_of_other_pairs_Å": {"Ag–Ag": 3.27, "Ag–Cu": 3.3}, "lowest_mixture_of_other_formulas": [{"formula": "Ag2CuF4", "space_group": "P2_1/c", "share_of_atoms": 0.525, "formation_energy_eV_per_atom": -1.465, "structure_is_from": "our own calculations"}, {"formula": "Ag3CuF8", "space_group": "R-3m", "share_of_atoms": 0.3, "formation_energy_eV_per_atom": -1.467, "structure_is_by_analogy": true}, {"formula": "Ag3F4", "space_group": "I-42d", "share_of_atoms": 0.175, "formation_energy_eV_per_atom": -1.241, "structure_is_by_analogy": true}], "energy_above_that_mixture_meV_per_atom": -19}, "notes_on_the_results": {"notes": ["Through its 6 F, Ag1 shares faces with 2 Ag, edges with 2 Ag, and corners with 4 Ag (Ag–F–Ag 101 to 109°) and 6 Cu. Through its 7 F, Ag2 shares a face with 1 Ag, edges with 4 Ag and 3 Cu, and corners with 6 Ag and 1 Cu. Through its 6 F, Cu shares edges with 6 Ag, and corners with 8 Ag.", "Without a U, the gap in r²SCAN of a compound with moments on an open d shell can be several times too narrow."]}, "run_times": {"relaxation_and_ground_state": ["The learned potential PET-MAD, first guess at the structure, which DFT may not use (20 atoms): 16 s on 4 vCPUs (AMD EPYC).", "r²SCAN single point, 2 runs (20 atoms): 19 s (72 k-points, light settings) and 30 s (36 k-points, spin-polarised) on 4 vCPUs (AMD EPYC).", "r²SCAN single point, 16 runs (spin-polarised): from 10 s (20 atoms, 72 k-points, light settings) to 80 s (40 atoms, 80 k-points) on 16 vCPUs (AMD EPYC), summing to 8.2 min.", "r²SCAN relaxation (20 atoms, 72 k-points, spin-polarised, 7 steps): 40 s on 16 vCPUs (AMD EPYC).", "r²SCAN single point with band energies, 3 runs (40 atoms, 80 k-points, spin-polarised): from 91 s (bands at 25 k-points) to 3.7 min (bands at 110 k-points) on 16 vCPUs (AMD EPYC), summing to 8.2 min.", "Together these used 4.6 vCPU-hours."]}}